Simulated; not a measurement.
{"formula": "La2NiPt3Si4", "space_group": "P-4m2", "property": "phonon-limited electrical resistivity", "method": {"name": "Harmonic phonons and their coupling to the electrons by linear response in r²SCAN, without spin–orbit coupling, and then the Boltzmann equation, whose result our own script scales to the converged plasma energy", "program": "dft", "known_error": "In our tests it gave 0.35 to 1.6 times the measured resistivities of 37 compounds, and typically 0.85 times."}, "notes": ["Ni and Pt are ordered here on sites with like surroundings, over which a real sample may mix them at random. The resistivity is the ordered model's. Scattering by disorder is left out, and can far outweigh the phonons', so the disordered alloy's may be many times higher.", "The mesh of phonons stands for a supercell 12 Å wide. The electrons' smearing of 0.4 eV, with which the phonons were calculated, can hide a weak charge-density wave. For the sums over the Fermi surface, the phonons and their coupling were interpolated onto a much denser mesh.", "The resistivity that is given without an axis is the inverse of the conductivity's mean over directions, the mean free path is a mean too, and the plasma energy a root mean square.", "Spin–orbit coupling is left out, which may matter with Pt.", "In our tests on 20 superconductors, λ in r²SCAN was typically 1.5 times the value inferred from experiment."], "caution": "Some of these results are doubtful; see the notes after them.", "values": {"resistivity_300K_microohm_cm": 50, "resistivity_by_axis_300K_microohm_cm": {"a": 38, "c": 140}, "resistivity_rise_300K_percent_per_K": 0.35, "resistivity_77K_microohm_cm": 9.7, "resistivity_of_8nm_wire_along_best_of_three_axes_300K_microohm_cm": 48, "current_weighted_mean_free_path_300K_nm": 3.2, "drude_lifetime_300K_fs": 5.2, "electronic_thermal_conductivity_by_wiedemann_franz_300K_W_per_m_K": 15, "plasma_energy_eV": 4.3, "plasma_energy_by_axis_eV": {"a": 5.0, "c": 2.4}, "root_mean_square_fermi_speed_1e6_m_per_s": 0.46, "states_of_both_spins_at_fermi_level_per_eV_per_atom": 0.59, "electron_phonon_coupling_lambda": 0.9, "transport_electron_phonon_coupling": 0.99, "phonon_energy_below_which_half_of_the_transport_coupling_lies_meV": 9.4, "phonon_energy_below_which_half_of_the_resistivity_at_77K_lies_meV": 7.9}, "structure": {"cell": {"a": 4.258, "c": 9.852}, "sites": [["La", "2g", 0, 0.5, 0.2507], ["Ni", "1a", 0, 0, 0], ["Pt", "1b", 0.5, 0.5, 0], ["Pt", "2g", 0, 0.5, 0.6227], ["Si", "1c", 0.5, 0.5, 0.5], ["Si", "1d", 0, 0, 0.5], ["Si", "2g", 0, 0.5, 0.8775]], "relaxed_in": "r²SCAN", "starting_structure": "a calculated one from the Alexandria database"}, "ground_state": {"method": "r²SCAN", "program": "dft", "energy_above_hull_meV_per_atom": 0, "magnetic_order": "none"}, "notes_on_the_results": {"notes": ["The density of states is averaged over much less than 0.1 eV, and a mean over that range differs from it.", "In μΩ cm, the resistivity is 1207 times the transport coupling, λ_tr, over the square of the plasma energy in eV, times 0.97 for how fully 300 K excites the phonons, and times 0.81 for the rest: the current favours the states that scatter least, and the bands change within kT of the Fermi level. The rise with temperature and the value at 77 K are by Ziman's formula, which at 77 K lay 10 to 80% above the full Boltzmann equation in our tests.", "The wire is a square one along a, the best of three directions at right angles, whose walls scatter every electron diffusely. Wires in other directions may differ: in our two tests on cubic metals, they gave up to 7% more in NiAl, and about twice as much in ReO₃.", "The mean free path isn't scaled to the converged plasma energy, and its convergence with the mesh for the Fermi surface wasn't checked. With an eighth of the points on the mesh for the Fermi surface, the resistivity comes out within 1%, and the wire's differs by 1%. The full mesh's density of states is within 3% of the converged one. The phonons' own mesh wasn't refined. At q = (0, 0, 0.5), q = (0.5, 0, 0.5) and q = (0.5, 0.5, 0.5) in the reciprocal axes of the cell that is given, where a distortion would double the primitive cell, the phonons are merely interpolated, so an instability there could be missed."]}, "run_times": {"this_property": ["r²SCAN single point, 2 runs (10 atoms): 15 s (64 k-points) and 43 s (486 k-points) on 4 vCPUs (Intel Xeon).", "r²SCAN relaxation (10 atoms, 216 k-points, 2 steps): 21 s on 4 vCPUs (Intel Xeon).", "r²SCAN DFPT electron–phonon coupling with its ground state, Boltzmann resistivity and Eliashberg equations (10 atoms, 216 k-points, 8-point q-mesh, 4,096-point fine k- and q-mesh): 38 min on 60 vCPUs (Intel Xeon).", "Together these used 38 vCPU-hours."]}}